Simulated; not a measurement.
{"formula": "Rb4NaMn3Br12", "space_group": "Im-3m", "property": "magnetic ground state among collinear orders", "method": {"name": "r²SCAN+U+rVV10 (U = 1.7 eV on Mn)", "program": "dft", "known_error": "On oxides and halides with a U in our tests, it told rightly whether a magnet has a net moment or is an antiferromagnet in 158 of 184, missed measured ordered moments by 0.3 μB on average, and gave an order to 10 of 11 that really have none. Its competing phases and elements may have used any of our builds. Put on one zero, their energies agreed within 0.13 meV per atom in nine of ten, but about one magnetic run in fifty ended in another state."}, "notes": ["The moments are spins alone, and a site's is that within a sphere whose radius is about 0.4 of its atom's shortest bond.", "The polarisation is averaged over about 0.1 eV."], "caution": "Some of these results are doubtful; see the notes after them.", "structure": {"cell": {"a": 10.686}, "sites": [["Rb", "8c", 0.25, 0.25, 0.25], ["Na", "2a", 0, 0, 0], ["Mn", "6b", 0, 0.5, 0.5], ["Br", "12d", 0.25, 0, 0.5], ["Br", "12e", 0.2624, 0, 0]], "relaxed_in": "r²SCAN+U+rVV10 (U = 1.7 eV on Mn)", "starting_structure": "a calculated one from the Alexandria database"}, "values": {"magnetic_order": "ferromagnetic", "kind_of_order_is_decided_in_this_method": true, "net_moment_μB_per_formula_unit": 14.0, "magnetisation_T": 0.27, "site_moments_μB": {"Mn": 4.36}, "spin_polarisation_at_fermi_level_percent": 100, "whole_band_gap_of_the_insulating_spin_eV": 3.84, "list_of_orders": [{"order": "parallel spins", "energy_meV_per_magnetic_atom": 0}, {"order": "spins opposed in 1/6 of the Mn–Mn pairs at 5.34 Å", "energy_meV_per_magnetic_atom": 12.7}, {"order": "spins opposed in 2/3 of the Mn–Mn pairs at 5.34 Å", "energy_meV_per_magnetic_atom": 42}, {"order": "spins opposed in all of the Mn–Mn pairs at 5.34 Å", "energy_meV_per_magnetic_atom": 79}]}, "ground_state": {"method": "r²SCAN+U+rVV10", "program": "dft", "energy_above_hull_meV_per_atom": 27}, "notes_on_the_results": {"notes": ["By their coarse meshes of k-points, the list's energies can be several meV off.", "The pairs that Br bridges at over 140° are Mn–Br–Mn at 5.34 Å (180°).", "This is the lowest state found from eight collinear starts. The list's distances and energies, per Mn, are from rougher runs with fewer k-points, on the structure relaxed from parallel spins. With the two compared states relaxed and with the full k-points, the best other state lies 12.1 meV per Mn higher. The best other state turns over less often than the simplest orders do, as with two layers up and two down, or unevenly, as with one spin in four. Against parallel spins, the lowest of the simplest lies at +41 meV per Mn with the full k-points.", "The electrons with a U may settle in several states, and this is the lowest that a search found in this cell.", "The ground state's Fermi level lies about 0.2 eV below a gap of about 3.0 eV, with 1 hole between them for every 20 atoms. A functional without exact exchange, or a high symmetry, can spread out a carrier that the real crystal traps. It is a half-metal, with its gap in the minority spin.", "The crystal comes out as a metal with its U, which suits insulators: a U favours moments, and an order of charges or orbitals that would open a gap can be missed."]}}